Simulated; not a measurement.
{"formula": "CrNi6Au", "space_group": "P4/mmm", "property": "magnetocrystalline anisotropy and orbital moments", "method": {"name": "r²SCAN with spin–orbit coupling, in the projected form, by second variation, summed by tetrahedra", "program": "dft", "known_error": "On 20 ferromagnetic metals in our tests, given their measured structures and orders, it had the measured easy direction for 16 and the anisotropy constant within a factor of two for 10, but another order can reverse its sign. r²SCAN has no unique form for spins that can tilt. On 60 random magnets with small cells, in the DFT code but with smearing, older PAW data and coarser k-meshes, the spin–orbit part in its multicollinear form, which we trust less, differed from the projected form's by a median of 21%, and had the other sign for 6. In the projected form, second variation came within 10% of self-consistent runs for 56 of the 58 of those that had both."}, "notes": ["With so heavy an element, second variation can be a third off a self-consistent result.", "The anisotropy is for 0 K, and includes the dipolar energy. We haven't tested the orbital moments against measurements.", "The remaining notes are on the crystal's structure and ground state.", "r²SCAN puts the magnetic metals Cr, Fe and Co too low in energy beside many of their compounds, so one that has been made can seem unstable, most of all where that element is among its competing phases.", "r²SCAN can give a metal moments that are too large, or that the real one lacks, and can choose the wrong order."], "caution": "Some of these results are doubtful; see the notes after them.", "structure": {"cell": {"a": 3.59, "c": 7.225}, "sites": [["Cr", "1a", 0, 0, 0], ["Ni", "1c", 0.5, 0.5, 0], ["Ni", "1d", 0.5, 0.5, 0.5], ["Ni", "4i", 0, 0.5, 0.2373], ["Au", "1b", 0, 0, 0.5]], "relaxed_in": "r²SCAN", "starting_structure": "a guess, made by putting other elements into a known structure and scaling its cell"}, "values": {"anisotropy_constant_MJ_per_m3": -0.028, "anisotropy_energy_meV_per_magnetic_atom": -0.0082, "easy_plane_at_right_angles_to": "c", "direction_is_clear_of_the_k_point_error": false, "spin_magnetisation_T": 0.32, "orbital_moments_μB": {"spins along c": {"Cr": 0.002, "Ni1": 0.025, "Ni2": 0.024, "Ni3": 0.03, "Au": 0.034}, "spins along a": {"Cr": 0.009, "Ni1": 0.025, "Ni2": 0.039, "Ni3": 0.026, "Au": 0.023}}}, "ground_state": {"method": "r²SCAN", "program": "dft", "energy_above_hull_meV_per_atom": 108, "magnetic_order": "ferrimagnetic"}, "notes_on_the_results": {"notes": ["In the calculated order, spins are opposed in all of the Cr–Cr pairs at 3.59 Å and in none of the Ni2–Ni2 pairs at 3.59 Å. An element's sites are numbered as they come in the structure. The real crystal's pattern can be another.", "Spin–orbit coupling is added to the collinear state by second variation. In r²SCAN the spin moments within atomic spheres are Cr 2.49 and −2.54; Ni1 0.42; Ni2 0.65; Ni3 0.44; Au 0.11 and 0.01 μB. The magnetic atoms are taken to be those of Cr and Ni2.", "The spins come out lying in the plane at right angles to c. Along c they cost 0.0082 meV per magnetic atom more, so K = −0.0284 MJ/m³, to within about 0.0160 from the k-points and how they are summed. K is too near its error, so which direction is easier isn't settled.", "In meV per magnetic atom, the energy along a less that along c is made of −0.0187 from spin–orbit coupling in second variation with smearing, +0.0021 from removing the smearing and +0.0084 from the dipolar fields between the atoms (without a sample's shape). Half the change in each element's spin–orbit energy is Cr +0.0194, Ni −0.0044, Au −0.0308. That splits what two elements cause together equally between them, and would add up to the first part if second order were exact.", "Orbital moments are means over a site's atoms, projected on orthogonalised (Löwdin) atomic orbitals, in second variation, and positive where parallel to the atom's spin.", "The anisotropy field 2|K|/M would be 0.222 T, but no field, magnetic hardness or energy product is given as a value, since K's sign isn't settled.", "The dipolar part is summed over the spin density of the run without spin–orbit coupling. It leaves out each atom's field on itself, taking an atom to be all the points that lie nearest to it. With touching spheres as the atoms, it would be +0.0081 meV per magnetic atom, in place of +0.0084.", "In its projected form, r²SCAN sees the spin density only along the direction that is being tested, so a tilt of the spins away from that direction has no exchange field.", "The finest k-mesh has 5,832 points. The directions' energies are summed on it by tetrahedra, which have no smearing but converge more slowly with the k-mesh. The density, the spin and orbital moments and the elements' shares have a Gaussian smearing of 0.1 eV. The PAW data and the cutoff, of 528 eV, are the defaults of the DFT code."]}, "run_times": {"this_property": ["r²SCAN single point (16 atoms, 216 k-points, spin-polarised): 60 s on 8 vCPUs (Intel Xeon).", "NumPy and SciPy, dipolar sum over the spin density: 15 s on 8 vCPUs (Intel Xeon).", "r²SCAN single point with force-theorem magnetic anisotropy, continued from the converged state, 2 runs (16 atoms, 216 k-points, spin-polarised): 9.9 min (1,728-point k-mesh for the non-self-consistent bands) and 21 min (5,832-point k-mesh for the non-self-consistent bands) on 8 vCPUs (Intel Xeon).", "Together these used 4.3 vCPU-hours."]}}